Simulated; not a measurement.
{"formula": "CaC4O4", "space_group": "I4_1/amd", "property": "relaxed structure and formation energy", "method": {"name": "r²SCAN", "program": "dft", "known_error": "On oxides and halides in our tests, it missed measured formation enthalpies by 0.07 eV per atom and volumes by 1% on average. Its competing phases and elements may have used any of our builds. Put on one zero, their energies agreed within 0.13 meV per atom in nine of ten, but about one magnetic run in fifty ended in another state."}, "notes": ["A learned potential took the relaxation's first steps, and DFT finished it. No distortion of lower symmetry was looked for, except any that an order of spins or orbitals brings, so the crystal may be unstable against one.", "The hull is built from a list of measured and predicted phases of these elements, in the same method. Most of those were relaxed by a learned potential and then loosely by DFT, which in a few left the potential's cell as it was.", "A label such as C1 counts that element's sites, in the structure's order.", "The formation energy is relative to fcc Ca, graphite and O₂ molecules.", "Our list of phases has no other structure of this formula, so none was compared.", "The gap in r²SCAN is typically 20 to 30% too narrow, by our tests."], "structure": {"origin_choice": 2, "cell": {"a": 6.9, "c": 10.211}, "sites": [["Ca", "4a", 0, 0.75, 0.125], ["C", "8e", 0, 0.25, 0.1749], ["C", "8e", 0, 0.25, 0.3159], ["O", "16h", 0, 0.0901, 0.1162]], "relaxed_in": "r²SCAN", "before_relaxation": {"source": "a calculated one from the Materials Project", "space_group": "I4_1/amd", "origin_choice": 2, "cell": {"a": 6.982, "c": 10.304}, "sites": [["Ca", "4a", 0, 0.75, 0.125], ["C", "8e", 0, 0.25, 0.176], ["C", "8e", 0, 0.25, 0.3159], ["O", "16h", 0, 0.0903, 0.117]]}}, "values": {"formation_energy_eV_per_atom": -1.227, "energy_above_hull_meV_per_atom": 352, "cohesive_energy_eV_per_atom": 6.11, "band_gap_eV": 4.29, "gap_is_direct": false, "least_direct_gap_eV": 4.34, "density_g_per_cm3": 2.08, "volume_Å3_per_atom": 13.5, "magnetic_order": "none", "dimensions_of_bonding": 3, "is_polar": false, "nearest_neighbours_Å": {"C–C": 1.21, "C–O": 1.26, "Ca–O": 2.35}, "neighbours": {"Ca": "8 O (4 at 2.35 and 4 at 2.70 Å)", "C1": "2 O at 1.26 Å (123° apart) and 1 C at 1.44 Å", "C2": "2 C at 1.21 and 1.44 Å (180° apart)", "O": "1 C at 1.26 Å and 2 Ca at 2.35 and 2.70 Å"}, "lowest_mixture_of_other_formulas": [{"formula": "CaCO3", "space_group": "R-3c", "share_of_atoms": 0.556, "formation_energy_eV_per_atom": -2.433, "structure_is_from": "the Materials Project"}, {"formula": "C", "share_of_atoms": 0.278}, {"formula": "CO2", "space_group": "Pa-3", "share_of_atoms": 0.167, "formation_energy_eV_per_atom": -1.365, "structure_is_from": "the Materials Project"}], "energy_above_that_mixture_meV_per_atom": 352}, "notes_on_the_results": {"notes": ["Through its 8 O, Ca shares edges with 4 Ca. That count leaves out C.", "The relaxed crystal is itself among the listed phases, one from the Materials Project, and the Materials Project or the COD lists a sample in its space group.", "No moments survive from a start with parallel spins.", "The band gap is indirect, from a point near k = (0.36, 0, 0) to the zone-boundary point k = (0, 0, 1). The least direct gap lies at the zone-boundary point k = (0, 0, 1). Here k is in the reciprocal axes of the conventional cell."]}, "run_times": {"relaxation_and_ground_state": ["r²SCAN single point, 2 runs (18 atoms): 9 s (75 k-points, spin-polarised) and 13 s (200 k-points) on 4 vCPUs (AMD EPYC).", "r²SCAN relaxation (18 atoms, 75 k-points, 5 steps): 12 s on 4 vCPUs (AMD EPYC).", "r²SCAN single point with band energies, 2 runs (18 atoms, 75 k-points): 10 s (bands at 11 k-points) and 12 s (bands at 42 k-points) on 4 vCPUs (AMD EPYC).", "Together these used 3.7 vCPU-minutes."]}}